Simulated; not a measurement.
{"formula": "C6H4Cl2CuN2", "space_group": "P2_1/c", "property": "orbital make-up of the electronic states", "method": {"name": "r²SCAN+rVV10, with Löwdin's projections of the states", "program": "our DFT code", "known_error": "In our tests on 61 crystals, our DFT code and VASP agreed within 0.05 eV on a centre and 1 point on a share nine times in ten, but another choice of orbitals often changes a share by 10 to 60% of itself, and typically moves a centre by 0.1 eV, or by 0.3 for an early metal's d and 0.7 for a metal's p."}, "notes": ["Our DFT code projects the states on free atoms' orbitals, made orthogonal by Löwdin's method, and our own script averages over energy, so counts and shares are approximate.", "A shell's centre is the mean energy of the middle 80% of its filled states, over all its element's atoms, and its marks are the means around their 10% and 90% points. Its count includes its share of the bonds, so a formally empty shell has one too.", "What a shell has below the lowest energy that is counted, as in the 2s bands of N, O and F, is left out, so its count can be short.", "Energies are from the valence-band top, and states are counted down to −12 eV. A shell may have gaps between its marks, so its centre is a mean and needn't be a level. Weight in a distant band can pull a mark far out, and the centre too.", "The shares of the highest filled and the lowest empty state are means over any states that are degenerate with them. Those within 0.3 eV can differ, since a flatter band nearby can outweigh that state.", "The rest of the states lies in shells that aren't named, such as most elements' outer s, or in no orbital, as between the atoms. Most metals' empty p shells aren't projected on, so their neighbours' counts and shares take in part of that weight.", "The remaining notes are on the crystal's structure and ground state.", "r²SCAN binds monovalent Cu in halides too weakly against divalent Cu and the metal, by 0.3 to 0.5 eV for each Cu atom in our tests against measurement. So it makes the real CuCl, CuBr and CuI unstable, and halides with less Cu too stable.", "Without a U, the gap in r²SCAN+rVV10 of a compound with moments on an open d shell can be several times too narrow.", "r²SCAN+rVV10 can choose the wrong magnetic order, or give one to a crystal that really has none."], "structure": {"cell": {"a": 3.703, "b": 13.764, "c": 15.523, "beta": 97.34}, "sites": [["Cu", "4e", 0.1583, 0.1161, 0.4959], ["C", "4e", 0.0341, 0.5233, 0.626], ["C", "4e", 0.0514, 0.1211, 0.8546], ["C", "4e", 0.0654, 0.192, 0.9195], ["C", "4e", 0.1139, 0.1475, 0.7708], ["C", "4e", 0.1835, 0.2559, 0.2545], ["C", "4e", 0.1834, 0.1892, 0.3211], ["N", "4e", 0.1111, 0.0561, 0.112], ["N", "4e", 0.1272, 0.2151, 0.4018], ["H", "4e", 0.0266, 0.1739, 0.9856], ["H", "4e", 0.1045, 0.0938, 0.7195], ["H", "4e", 0.2324, 0.2317, 0.1907], ["H", "4e", 0.2288, 0.1127, 0.3108], ["Cl", "4e", 0.2348, 0.5139, 0.0906], ["Cl", "4e", 0.3653, 0.6952, 0.93]], "relaxed_in": "r²SCAN+rVV10", "starting_structure": "a measured one from the Crystallography Open Database"}, "values": {"filled_shells": {"Cu 3d": {"electrons_per_atom": 9.3, "centre_eV": -2.15, "lower_mark_eV": -4.1, "upper_mark_eV": -0.5}, "C 2p": {"electrons_per_atom": 2.6, "centre_eV": -5.3, "lower_mark_eV": -9.6, "upper_mark_eV": -1.9}, "N 2p": {"electrons_per_atom": 3.3, "centre_eV": -3.99, "lower_mark_eV": -7.1, "upper_mark_eV": -2.0}, "H 1s": {"electrons_per_atom": 0.7, "centre_eV": -6.22, "lower_mark_eV": -9.8, "upper_mark_eV": -3.8}, "Cl 3p": {"electrons_per_atom": 5.6, "centre_eV": -2.26, "lower_mark_eV": -4.3, "upper_mark_eV": -0.5}}, "shares_within_0.3_eV_of_the_valence_band_top_percent": {"Cl 3p": 49, "Cu 3d": 41, "N 2p": 5, "C 2p": 2, "the rest": 3}, "shares_within_0.3_eV_of_the_conduction_band_bottom_percent": {"Cu 3d": 54, "Cl 3p": 31, "N 2p": 7, "C 2p": 2, "H 1s": 1, "the rest": 5}, "shares_of_the_highest_filled_state_percent": {"Cl 3p": 56, "Cu 3d": 39, "N 2p": 2, "C 2p": 1, "the rest": 2}, "shares_of_the_lowest_empty_state_percent": {"Cu 3d": 56, "Cl 3p": 29, "N 2p": 7, "C 2p": 2, "H 1s": 1, "the rest": 6}}, "ground_state": {"method": "r²SCAN+rVV10", "program": "our DFT code", "energy_above_hull_meV_per_atom": 283, "magnetic_order": "antiferromagnetic"}, "run_times": {"this_property": ["Our DFT code, r²SCAN+rVV10 single point with density of states (120 atoms, 36 k-points, 128-point k-mesh for the density of states, spin-polarised): 25 min on 16 vCPUs (AMD EPYC)."]}}